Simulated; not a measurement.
{"film": "amorphous Ga–Zn oxide (Ga:Zn = 1:1)", "defect": "one added H", "method": "Plane-wave PAW DFT in VASP 6.6.1, with the potentials In_d, Ga_d_GW, Zn, O and H, at 450 eV, in a periodic amorphous cell of about 72 metal atoms, made self-consistent at the one k-point (¼, ¼, ¼). Each run begins with a rough one in PBEsol, which in a charged cell gives a BRMIX warning, as it starts from neutral atoms. Every run is a single point at a structure that r²SCAN relaxed in our DFT code, in a cell that a learned potential had quenched. A defect's structure is a minimum from a search about one site. It needn't be the lowest there, nor its charge the stable one. The cell has one defect for about 100 O, and a uniform background cancels any charge. Its O are matched to the perfect film's by the least movement, which also names any vacant site, and a distance from the defect is from the nearest of that site and its H. r²SCAN and LAK are meta-GGAs, and HSE06 is a screened hybrid. A quadrupole coupling, as NMR sees it, is C_Q = eQV_zz/h, where V_zz is the largest principal value in size of the electric field gradient at the nucleus, with the atoms at rest and no spin. η is that tensor's asymmetry, from 0 to 1, and near 1 the sign of C_Q means little. Q is 2.85783 for ²H, −25.58 for ¹⁷O, 772 for ¹¹⁵In, 107 for ⁷¹Ga and 122 for ⁶⁷Zn, in mb (Pyykkö, Mol. Phys. 116, 1328, 2018), the last good to 8%. The cores are frozen, so their polarisation is left out. The atoms described are any H, any hydroxyl's O, the nearest metal to any H on metal and, where electrons are trapped, the nearby metal or pair of metals whose spheres gain most s electrons in r²SCAN. Beside an H, those must also match the metals that hold the electrons in our DFT code. If that leaves no O or no metal, the most changed one is added, which is that within 4 Å whose 1s level the defect moves most, up or down. In, Ga and Zn count as bonded to O within 2.65, 2.35 and 2.5 Å, and to H within 2.45, 2.2 and 2.25, and H to O within 1.3.", "film's_making": "The film is modelled by 8 cubic, periodic and stoichiometric cells of 162 atoms, with no surface and no hydrogen of their own. A learned potential cooled each from a melt, at 10 K/ps from 1,900 to 700 K, at no pressure. r²SCAN relaxed the cells to zero pressure, though a cube keeps a shear stress of about 1 GPa, and aged them: it put a vacancy (neutral, and +2) or a proton at each O, or a hydride beside each metal atom, relaxed, undid that and relaxed again, and kept any form that was over 0.04 eV lower with no O–O or metal–metal bond. A wider search can still find lower ones. A sputtered or ALD film isn't made so, and its structure may differ.", "known_errors": "Against PySCF's r²SCAN with all electrons in 11 small molecules, the gradients at In, Ga and Zn were on average 10 to 12% too small with the usual potentials, and 2 to 4% with semicore ones, which free the next s and p shells. With either they were about 4% too small at O, and 3% too large at H. In four cells of amorphous InGaZnO₄, semicore potentials raised In's by 10%, Ga's by 9% and Zn's by 4%. No value here is corrected for that. In five defects' cells with the usual potentials, a cutoff of 600 eV or four k-points moved an element's in r²SCAN by under 1% on average. No larger cell was tried, and no second code has repeated a film.", "lab_check": "Against seven measured couplings of Zn, Ga and O in crystalline oxides and hydroxides, r²SCAN's median miss was 20%, which misses our bar of 15%, LAK's 20% and HSE06's 18%. r²SCAN's were 20 to 26% too small at three Ga, 43% at the one Zn, and up to 17% too large at three O. With semicore potentials, which we tried afterwards, its median miss was 18%. We found none at In or H, or in a film.", "series": "Quadrupole couplings: added H atoms in amorphous Ga–Zn oxide (Ga:Zn = 1:1)", "cell": {"name": "cell 3, site 128", "atoms_with_no_defect": "Ga36 Zn36 O90", "side_Å": 12.71, "film's_density_g/cm³": 5.17}, "charge": "−1", "hydrogen_is": "H on metal", "atoms_within_4_Å_of_the_defect_or_described_below,_by_their_numbers_in_this_cell,_xyz_in_Å": "H 162: 0.00 0.00 0.00; Zn 66: 0.25 1.07 -1.23; Zn 54: 1.00 -0.89 1.19; O 143: -1.00 -0.95 2.28; O 118: 1.94 0.78 1.67; O 103: 1.28 -2.46 0.01; Ga 30: -2.13 -1.61 0.98; Zn 37: 0.90 2.39 1.37; O 116: -2.68 -0.90 -0.63; Zn 63: -1.48 0.92 2.32; O 128: 1.58 2.47 -0.51; O 151: -1.30 2.27 -1.52; O 101: 0.76 0.40 -2.94; O 136: -1.00 2.53 1.48; O 124: 2.89 -0.11 -1.40; Ga 24: -0.15 -3.31 -0.72; Zn 52: 2.81 -2.01 -0.93; O 76: -1.44 -3.26 0.57; Ga 4: 3.25 1.53 -0.57; O 80: -0.81 -2.67 -2.35; O 147: -3.30 0.51 1.56; Ga 32: -1.54 3.36 -0.08; O 105: 1.42 -1.83 2.95; Ga 33: 2.35 -0.46 -3.17", "about_this_form": ["This form came from a search for H on metal, which usually isn't the lowest at this charge: in r²SCAN a hydroxyl beside a metal–metal bond is often lower."], "nuclei": [{"nucleus": "²H of atom 162", "is": "an H on metal", "neighbours_(and_how_many_O_each_metal_has)": "Zn at 1.65 Å (3 O), Zn at 1.79 Å (4 O); nearest O at 2.67 and 2.68 Å", "C_Q_MHz": {"r²SCAN": 0.064, "LAK": 0.065, "HSE06": 0.066}, "η": {"r²SCAN": 0.22, "LAK": 0.21, "HSE06": 0.22}}, {"nucleus": "¹⁷O of atom 151", "is": "the most changed O within 4 Å", "neighbours_(and_how_many_O_each_metal_has)": "Ga at 1.82 Å (4 O), Zn at 1.93 Å (4 O), Zn at 1.97 Å (3 O)", "from_the_defect_Å": 3.02, "in_the_perfect_film": "Ga at 1.88 Å (4 O), Zn at 1.97 Å (3 O), Ga at 2.12 Å (5 O), Zn at 2.16 Å (4 O)", "moved_from_there_Å": 0.8, "in_the_perfect_film_in_r²SCAN": {"C_Q_MHz": 2.03, "η": 0.22}, "C_Q_MHz": {"r²SCAN": 4.21, "LAK": 3.83, "HSE06": 4.41}, "η": {"r²SCAN": 0.93, "LAK": 0.99, "HSE06": 0.92}}, {"nucleus": "⁶⁷Zn of atom 66", "is": "the nearest metal to an H on metal", "neighbours": "O at 1.90, 1.97 and 2.05 Å; H at 1.65 Å; nearest metal Zn at 2.99 Å", "from_the_defect_Å": 1.65, "in_the_perfect_film": "O at 1.84, 1.90 and 1.97 Å; nearest metal Ga at 3.05 Å", "moved_from_there_Å": 1.21, "in_the_perfect_film_in_r²SCAN": {"C_Q_MHz": 48.8, "η": 0.42}, "C_Q_MHz": {"r²SCAN": 14.9, "LAK": 15.1, "HSE06": 15.5}, "η": {"r²SCAN": 0.59, "LAK": 0.59, "HSE06": 0.6}}], "other_atoms_within_4_Å": {"columns": "the atom (and its neighbours), its distance from the defect in Å, C_Q in MHz in the perfect film in r²SCAN, the same here in r²SCAN, LAK and HSE06, and η here in r²SCAN", "rows": ["Zn 54 (4 O and 1 H, was 4 O) 1.79 26.8 25.2 25.7 25.6 0.29", "O 143 (Ga2Zn2) 2.67 2.30 3.27 3.08 3.41 0.66", "O 118 (GaZn2) 2.68 3.50 3.28 3.07 3.42 0.78", "O 103 (GaZn2) 2.78 6.11 5.61 5.26 5.72 0.63", "Ga 30 (4 O) 2.84 16.2 17.8 17.9 18.7 0.76", "Zn 37 (4 O) 2.90 -17.8 -17.9 -18.0 -18.4 0.76", "O 116 (Ga2Zn) 2.90 4.36 4.66 4.35 4.84 0.46", "Zn 63 (4 O) 2.90 18.3 29.8 30.3 30.0 0.91", "O 128 (GaZn3) 2.97 2.98 -2.95 -2.81 -3.05 0.53", "O 101 (GaZn2) 3.06 4.93 4.52 4.13 4.75 0.83", "O 136 (GaZn2) 3.09 -4.13 3.56 3.29 3.70 0.60", "O 124 (Ga2Zn) 3.21 4.95 4.52 4.30 4.64 0.39", "Ga 24 (4 O) 3.39 12.2 12.0 11.9 12.5 0.69", "Zn 52 (4 O) 3.58 -22.5 -27.0 -27.1 -28.3 0.37", "O 76 (Ga2Zn) 3.61 3.91 4.04 3.77 4.19 0.45", "Ga 4 (5 O) 3.64 16.6 15.3 15.5 15.8 0.66", "O 80 (Ga2Zn) 3.65 5.78 5.79 5.44 5.97 0.55", "O 147 (Ga2Zn) 3.69 3.96 4.01 3.73 4.20 0.60", "Ga 32 (4 O) 3.69 -6.7 -8.3 -8.3 -8.8 0.86", "O 105 (Ga2Zn) 3.75 5.10 5.40 4.96 5.61 0.71", "Ga 33 (4 O) 3.97 -20.2 -21.5 -21.6 -22.3 0.90"]}, "run_times": ["r²SCAN ground state, with core levels and field gradients, in VASP, 2 runs (162 to 163 atoms): 385 to 574 s each on 16 vCPUs (AMD EPYC, Intel Xeon).", "LAK ground state, with core levels and field gradients, in VASP (163 atoms): 594 s on 16 vCPUs (Intel Xeon).", "HSE06 ground state, with core levels and field gradients, in VASP (163 atoms): 3,246 s on 16 vCPUs (AMD EPYC)."]}